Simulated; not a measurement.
{"formula": "Cd2Fe(PO4)2", "space_group": "P-1", "property": "Bader charges", "method": {"name": "r²SCAN+U (U = 2.5 eV on Fe), with Bader's analysis of the density", "program": "our DFT code", "known_error": "In our tests on over 100 crystals, our DFT code's and VASP's mean charges of an element differed by 0.01 e in the median, and by about 0.3 e at most, in perchlorates, where our DFT code's match a calculation with all the electrons."}, "notes": ["A Bader charge is not an oxidation state: in a salt it's usually smaller, and in an alloy it also counts how the atoms share the space.", "Our own script averages the atoms' charges, and gives any maximum of the density on a bond between two like atoms of a non-metal or metalloid to those atoms.", "The remaining notes are on the crystal's structure and ground state.", "In our tests on oxides, the gap in r²SCAN with a U missed measured ones by 0.5 eV on average, and was about as often too wide as too narrow.", "r²SCAN+U can choose the wrong magnetic order, or give one to a crystal that really has none."], "values": {"mean_charges_e": {"Cd": 1.43, "Fe": 1.5, "P": 3.87, "O": -1.51}, "mean_basin_volumes_Å3": {"Cd": 15.5, "Fe": 12.9, "P": 2.8, "O": 14.9}}, "structure": {"cell": {"a": 4.952, "b": 5.623, "c": 6.769, "alpha": 74.66, "beta": 86.59, "gamma": 68.94}, "sites": [["Cd", "2i", 0.2937, 0.2774, 0.3085], ["Fe", "1a", 0, 0, 0], ["P", "2i", 0.3676, 0.3302, 0.7834], ["O", "2i", 0.1878, 0.6147, 0.6752], ["O", "2i", 0.2328, 0.2298, 0.9867], ["O", "2i", 0.3263, 0.6787, 0.1645], ["O", "2i", 0.3901, 0.1427, 0.6475]], "relaxed_in": "r²SCAN+U (U = 2.5 eV on Fe)", "starting_structure": "a calculated one from the Open Quantum Materials Database"}, "ground_state": {"method": "r²SCAN+U", "program": "our DFT code", "energy_above_hull_meV_per_atom": 17, "magnetic_order": "antiferromagnetic"}, "run_times": {"this_property": ["Our DFT code, r²SCAN+U single point with Bader charges (26 atoms, 120 k-points, spin-polarised): 95 s on 16 vCPUs (Intel Xeon)."]}}